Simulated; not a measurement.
{"formula": "BiI3", "space_group": "R-3", "property": "relaxed structure and ground state", "method": {"name": "optB88-vdW", "program": "VASP 6.6.1", "in_general": "The crystal is relaxed with density functional theory in VASP, a plane-wave PAW code, using optB88-vdW, a nonlocal van der Waals functional, with spin. DFT starts from a learned potential's guess (PET-MAD or PET-OMat) where that lies near the starting structure, and from the starting structure too where the guess goes far. A few collinear magnetic orders are tried wherever a moment survives, and the relaxation keeps the starting symmetry unless such an order lowers it. All this is at 0 K, for perfectly ordered crystals, without zero-point energy, spin–orbit coupling or a Hubbard U. VASP gives the energies, forces and stresses, and our own optimiser moves the atoms and the cell, with the stress corrected for the finite cutoff.", "caveats": ["Spin–orbit coupling, which is left out, may narrow this gap. In our tests on 266 insulators with bismuth, pooled over methods from PBE and r²SCAN to hybrids and G₀W₀, it took 0.45 eV off the gap in the median, and up to 1.7."]}, "structure": {"cell": {"a": 7.597, "c": 20.852}, "sites": [["Bi", "6c", 0, 0, 0.1666], ["I", "18f", 0.0006, 0.3353, 0.9206]], "relaxed_in": "optB88-vdW", "starting_structure": "a measured one from the Crystallography Open Database", "before_relaxation": {"space_group": "R-3", "cell": {"a": 7.516, "c": 20.718}, "sites": [["Bi", "6c", 0, 0, 0.1667], ["I", "18f", 0.002, 0.3415, 0.9195]]}}, "values": {"volume_Å3_per_atom": 43.43, "density_g_per_cm3": 5.64, "formation_energy_eV_per_atom": -0.455, "band_gap_eV": 2.29, "least_direct_gap_eV": 2.32, "magnetic_order": "none"}, "measured": ["Measured at an unlisted temperature: a = 7.516 Å and c = 20.718 Å (Zeitschrift für Kristallographie 123, 67, 1966; COD 8104287). The relaxed volume is 2.8% larger. In the measured cell, the relaxed fractional coordinates put every atom within 0.05 Å of its measured place."], "notes_on_the_results": {"notes": ["Relaxed BiI₃: space group R-3, 8 atoms in the primitive cell, 43.43 Å³ per atom, 5.64 g/cm³", "Neighbours: Bi has 6 I (3 at 3.11 and 3 at 3.13 Å) [BiI₆ octahedron]. I has 2 Bi at 3.11 and 3.13 Å (89° apart).", "The strongest bonds, judged by their lengths, form layers, and the shortest contact between those is I–I at 4.15 Å.", "Formation energy: −0.455 eV per atom, from rhombohedral Bi (space group R-3m) and solid I₂ (space group Cmce).", "Magnetism: no moments survive from a start with parallel spins.", "Band gap (optB88-vdW): 2.29 eV, indirect, from a point near k = (0.05, 0.24, 0.17) to the zone-boundary point k = (0, 0, 1.5). The least direct gap is 2.32 eV, at a point near k = (0, 0, 1). Spin–orbit coupling, which is left out, may narrow this gap. In our tests on 266 insulators with bismuth, pooled over methods from PBE and r²SCAN to hybrids and G₀W₀, it took 0.45 eV off the gap in the median, and up to 1.7. Here k is in the reciprocal axes of the conventional cell."]}, "run_times": {"this_calculation": ["VASP, optB88-vdW single point (8 atoms, 16 k-points, spin-polarised, light settings): 34 s on 16 vCPUs (Intel Xeon).", "The learned potential PET-OMat, finite-difference Hessian to precondition DFT's relaxation, 2 runs (8 atoms): 11 to 15 s each on 4 vCPUs (Intel Xeon).", "VASP, optB88-vdW relaxation, 2 runs (8 atoms): 2.5 min (4×4×4 k-mesh, 3 steps) and 2.8 min (16 k-points, 5 steps) on 16 vCPUs (AMD EPYC).", "VASP, optB88-vdW single point with band energies (8 atoms, 3×3×3 k-mesh, bands at 84 k-points): 2.1 min on 16 vCPUs (AMD EPYC).", "Together these used 2.1 vCPU-hours."]}}